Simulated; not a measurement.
{"formula": "SiB6", "space_group": "R-3m", "property": "plasma frequency and Fermi velocity", "method": {"name": "r²SCAN", "program": "The DFT code and BoltzTraP2 26.3.1", "known_error": "In our tests on 28 metals, its plasma frequencies missed the measured ones by 13% in the median and were mostly too high, most of all in the magnets Fe and FeSn, at 1.7 and 2.6 times the measured."}, "notes": ["BoltzTraP2 interpolated the bands from 213 irreducible k-points. The sums over the Fermi surface are at 300 K, without spin–orbit coupling. The plasma frequency is Drude's, unscreened. All electrons are taken to have one mean free path λ, which isn't calculated. Correlations that make electrons heavier are left out.", "These are the figures of the magnetic order that is given, and can change much with that order.", "The remaining notes are on the crystal's structure and ground state.", "r²SCAN can give a metal moments that are too large, or that the real one lacks, and can choose the wrong order."], "caution": "The crystal's structure or ground state is in some doubt; see the notes after the results.", "structure": {"cell": {"a": 6.123, "c": 11.973}, "sites": [["Si", "6c", 0, 0, 0.1048], ["B", "18h", 0.1048, 0.8952, 0.3818], ["B", "18h", 0.1506, 0.8494, 0.5279]], "relaxed_in": "r²SCAN", "starting_structure": "a calculated one from the Open Quantum Materials Database"}, "values": {"plasma_frequency_eV": 3.15, "rms_fermi_velocity_1e5_m_per_s": 4.05, "resistivity_times_mean_free_path_1e-16_ohm_m2": 22.3, "lowest_plasma_frequency_eV": 1.35, "highest_plasma_frequency_eV": 3.74, "resistivity_times_mean_free_path_along_best_axis_1e-16_ohm_m2": 16.3, "resistivity_times_mean_free_path_along_worst_axis_1e-16_ohm_m2": 86.7, "spin_polarisation_of_current_percent": -24}, "ground_state": {"method": "r²SCAN", "program": "dft", "energy_above_hull_meV_per_atom": 72, "magnetic_order": "ferromagnetic", "kind_of_order_is_decided_in_this_method": false}, "notes_on_the_results": {"notes": ["The plasma frequency is 3.74 eV in the ab plane and 1.35 along c, with a root mean square of 3.15.", "The resistivity times λ is 16.3 × 10⁻¹⁶ Ω m² in the ab plane and 86.7 along c, with a harmonic mean of 22.3.", "The mean plasma frequency is 1.94 eV for the majority spin and 2.49 eV for the minority spin, which add in squares. In these sums the two spins have 0.13 and 0.09 states per eV and atom, with root-mean-square velocities of 3.24 and 4.99 × 10⁵ m/s. With one relaxation time, the current's spin polarisation is 24%, in favour of the minority spin.", "The remaining notes are on the crystal's structure and ground state.", "The magnetic order is undecided, since no order with opposed spins was tried."]}, "run_times": {"this_property": ["r²SCAN single point with band energies, 3 runs (14 atoms, 640 k-points, spin-polarised): from 11 s (bands at 213 k-points) to 15 s (bands at 320 k-points) on 16 vCPUs (AMD EPYC), summing to 38 s.", "BoltzTraP2, band interpolation and Boltzmann transport, 2 runs (14 atoms, 9 bands): 7 s (77 irreducible k-points) and 7 s (213 irreducible k-points) on 4 vCPUs (AMD EPYC).", "Together these used 11 vCPU-minutes."]}}